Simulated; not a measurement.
{"formula": "La2SiO5", "space_group": "P2_1/c", "property": "core-level shift in X-ray photoemission", "of": {"line": "La 3d", "reference": "fcc lanthanum, in space group 225"}, "method": {"name": "r²SCAN without spin–orbit coupling, with a core electron taken out of one atom in a supercell of 64 atoms, and the valence electrons relaxed (ΔSCF). Our own script subtracts the reference crystal's result", "program": "VASP 6.6.1, with our DFT code and pydefect 0.10.1 for a charged supercell's images", "known_error": "We have set no line of La against a measurement, and it may miss by more than other elements' did. In our tests on 16 lines of oxides with a gap, 11 shifts were 0.4 to 1.5 eV above the measured ones, by 1.1 on average, and the others, which were Ti's and those of the narrow-gap Bi₂O₂Se, were up to 0.8 below them."}, "notes": ["The hole leaves the supercell charged. The screening part includes a correction of +0.58 eV for its periodic images, with the electrons' permittivity of 3.6 to 3.7 that our DFT code gives in r²SCAN.", "Counted from the valence band's top, as the known error's measurements of such crystals are too, a shift tells as much of that top as of the atom's charge. Counted from the Fermi level, as most spectra are, the line would lie higher by up to that top's real distance from the conduction band. The top is r²SCAN's, whose error differs between kinds of state, so a small shift between two crystals with unlike tops may be the functional's.", "A real line of La is often split, since a hole can change the filling of the f shell or couple to it, and this gives only one energy for it. The shell needn't screen the hole here as it does in the reference, which can itself shift the line by 1 eV or more. In our tests, a second code's shift was 0.7 eV lower than VASP's for La in LaN, and 1.2 for Ce in CeO₂.", "The sites of La are numbered as the structure lists them, and a value without a site is the mean over its atoms.", "A positive shift is a higher binding energy than the reference's. The initial-state part is from the level's depth in the ground state, and the screening part is positive where the hole is screened less well than in the reference. Satellites, vibrations and surfaces are left out.", "The level's depth is from the crystal's own cell, and the screening part from two runs of the supercell with the same settings, with the hole and without. There the hole's atom is a species of its own, and the others may have softer PAW files.", "The reference was calculated at its structure as relaxed in r²SCAN.", "The remaining notes are on the crystal's structure and ground state.", "The gap in r²SCAN is typically 20 to 30% too narrow, by our tests."], "caution": "The crystal's structure or ground state is in some doubt; see the notes after the results.", "structure": {"cell": {"a": 9.307, "b": 7.591, "c": 7.023, "beta": 108.86}, "sites": [["La", "4e", 0.0106, 0.125, 0.233], ["La", "4e", 0.3895, 0.1566, 0.0947], ["Si", "4e", 0.299, 0.5755, 0.0421], ["O", "4e", 0.112, 0.1269, 0.9531], ["O", "4e", 0.1207, 0.6313, 0.9944], ["O", "4e", 0.2916, 0.0725, 0.3674], ["O", "4e", 0.3656, 0.0372, 0.7515], ["O", "4e", 0.4087, 0.7412, 0.0529]], "relaxed_in": "r²SCAN", "starting_structure": "a calculated one from the Materials Project"}, "values": {"binding_energy_shift_eV": 0.73, "initial_state_part_eV": -3.45, "screening_part_eV": 4.17, "binding_energy_shift_by_site_eV": {"La1": 0.51, "La2": 0.95}, "initial_state_part_by_site_eV": {"La1": -3.69, "La2": -3.2}, "screening_part_by_site_eV": {"La1": 4.2, "La2": 4.15}, "counted_from": "the valence band's top", "reference_counted_from": "the Fermi level"}, "ground_state": {"method": "r²SCAN", "program": "our DFT code", "energy_above_hull_meV_per_atom": 0, "magnetic_order": "none"}, "notes_on_the_results": {"notes": ["Only the shift is given, since we have no measured line of the reference to set a scale.", "The remaining notes are on the crystal's structure and ground state.", "Learned potentials relaxed some other structures of this formula and put them higher, and DFT didn't calculate them, so one may still be lower."]}, "run_times": {"this_property": ["Our DFT code, r²SCAN DFPT permittivity and Born charges with their ground state (32 atoms, 24 k-points, further k-points of its own for the field's response): 19 s on 16 vCPUs (AMD EPYC).", "pydefect, image-charge correction: 2 s on 4 vCPUs (AMD EPYC).", "Its runs, timed or not, include those on its reference."]}}